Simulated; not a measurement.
{"property": "how strain changes a hop's barrier", "host": "wurtzite ZnO", "formula": "ZnO", "defect": "Si on a site of Zn paired with a vacancy of Zn", "symbol": "Si_Zn–v_Zn", "method": "Plane-wave PAW DFT, in a supercell of 140 sites with one k-point away from Γ, Gaussian smearing of 0.01 eV and no symmetry, at 0 K and without vibrations, dispersion or spin–orbit coupling. The starts are the lowest form and the highest saddle of the lowest path for long-range travel that a search with elastic bands had found in r²SCAN, without strain and with an older build. That path keeps the vacancy within 4.6 Å of the guest. r²SCAN relaxed the atoms to 0.005 eV/Å without strain, and to 0.01 at each strain of the series. The saddle, to twice those forces, came from a minimum-mode search that tested its curvature and order once but not its ends, and was mostly followed by relaxations across that mode and our own Newton steps along it. HSE06 and PBEsol each moved the atoms again, without strain. Each method has its own lattice and elastic constants, and its cutoff's middle is 570 eV in r²SCAN, 510 eV in HSE06 and 510 eV in PBEsol. Each relaxed cell was searched for lower electronic states. A strained one starts from the unstrained structure and magnetic order, so another form may come lower under strain. Dipoles come from the stress less the perfect supercell's, averaged over the defect's own symmetry.", "known_error": "This kind missed its check against measurements. The main methods missed five measured migration volumes, all small, by 93% of their mean size on average. Only one was in a host with a gap, germanium, where r²SCAN has the right sign but over twice the size. No saddle's anisotropy was checked. A migration volume can depend on the supercell's size, mostly in oxides and Ge. In r²SCAN a larger supercell changed 13 of 77 migration volumes by over 10% and 0.5 Å³, with a median of 19% among those. Ten of them were among the 32 in oxides, and two among the five in Ge.", "definitions": "Strain and stress are positive in tension. The conventional cell's a lies along x and its b in the plane of x and y, and tensors are listed as xx, yy, zz, yz, xz and xy. The elastic dipole is minus the formation energy's slope in the strain, with the atoms' chemical potentials fixed. The relaxation volume is that energy's slope in the pressure, where 1 Å³ is 6.24 meV/GPa. It's the crystal's change of volume at a fixed number of sites. An atom's listed neighbours are only its nearest, and may leave out bonds that are over about a tenth longer. So these volumes and the series leave out the new site that a vacancy's atom may take elsewhere, which its formation volume and enthalpy would include. The barrier is the saddle's energy over the lowest form's, which needn't lie beside it, and leaves out the defect's formation. The migration dipole is the saddle's less the mean over the lowest form's orientations, and a positive migration volume means that pressure raises the barrier. Under biaxial strain the crystal is a film on the named plane with a free face, and under uniaxial stress a bar along the named direction with free sides, both by linear elasticity. Slopes are for the printed orientation under each equivalent plane or direction. The series takes at each sign the one that lowers the energy most, as if the defect could turn, and does so for the form and the saddle separately, so it gives the easiest copy of this hop, which needn't be enough for long-range travel. The barrier's slopes hold only while a strain splits the lowest form's orientations by less than kT.", "notes": ["Another saddle on the path lay within 0.15 eV of this one, and could become the highest under strain.", "Another form lay within 0.15 eV of the lowest, and could fall below it under strain.", "This charge needn't be the stable one at a given Fermi level.", "Without strain, one such path runs only within one plane, or any equivalent one, and the search found none as low that spreads further."], "host_crystal": {"space_group": "P6_3mc", "a_b_c_Å": {"r²SCAN": [3.236, 3.236, 5.211], "HSE06": [3.249, 3.249, 5.221], "PBEsol": [3.23, 3.23, 5.213]}, "volume_per_atom_Å3": {"r²SCAN": 11.81, "HSE06": 11.94, "PBEsol": 11.77}, "bulk_modulus_GPa": {"r²SCAN": 150, "HSE06": 145, "PBEsol": 145}, "elastic_constants_in_r²SCAN_GPa": {"C11": 210, "C12": 130, "C13": 113, "C33": 222, "C44": 38, "C66": 40}, "band_gap_eV": {"r²SCAN": 1.26, "HSE06": 2.52, "PBEsol": 0.72}, "gap_under_pressure_meV_per_GPa": {"r²SCAN": 10.3, "HSE06": 16.1, "PBEsol": 9.9}}, "lowest_form": {"charge": 0, "net_spin_μB": 0, "structure_in_r²SCAN": {"point_group_within_0.1_Å": "1", "in_words": "One Si has 4 O at 1.62 to 1.68 Å, and lies on a site of Zn, which in the perfect crystal has 4 neighbours at a mean 1.97 Å. A site of Zn, which in the perfect crystal has 4 neighbours at a mean 1.97 Å, is empty, with 4 O at 2.11 to 2.32 Å from its middle. The host's other largest moves are O by 0.43 Å, O by 0.33 Å and O by 0.33 Å.", "nearest_atoms_Å": ["Si -1.64 -0.01 -0.01", "O -0.41 -0.89 -0.59", "O -1.63 1.57 -0.54", "O -1.63 0.01 1.66", "O -3.06 -0.75 -0.52", "O 1.65 2.01 -0.67", "O 3.41 -1.02 -0.67", "O 1.64 0.03 2.25"]}, "Bader_charges_and_volumes_in_r²SCAN": "Si +3.29 e and 2.9 Å³; the perfect host's O -1.29 e and 13.1 Å³; the perfect host's Zn +1.29 e and 10.5 Å³", "elastic_dipole_eV": {"r²SCAN": [-1.3, -3.6, -4.6, 0.0, 0.2, 0.4], "HSE06": [0.1, -2.5, -3.5, 0.0, 0.2, 0.5], "PBEsol": [-1.2, -3.4, -4.3, 0.0, 0.3, 0.4]}, "relaxation_volume_Å3": {"r²SCAN": -3.4, "HSE06": -2.2, "PBEsol": -3.3}}, "saddle": {"charge": 0, "net_spin_μB": 0, "structure_in_r²SCAN": {"point_group_within_0.1_Å": "1", "in_words": "One Si has 3 O at 1.63 to 1.69 Å, and lies 0.44 Å from a site of Zn, which in the perfect crystal has 4 neighbours at a mean 1.97 Å. One O lies between the sites, with 2 Zn at 1.89 to 1.98 Å and 1 Si at 2.04 Å. A site of O, which in the perfect crystal has 4 neighbours at a mean 1.97 Å, is empty, with 2 Zn at 1.85 to 2.00 Å and 1 Zn at 2.32 Å from its middle. A site of Zn, which in the perfect crystal has 4 neighbours at a mean 1.97 Å, is empty, with 1 O at 2.10 Å and 2 O at 2.27 to 2.37 Å from its middle. The host's other largest moves are O by 0.44 Å, O by 0.37 Å, O by 0.36 Å and O by 0.35 Å.", "nearest_atoms_Å": ["O -0.34 0.01 0.46", "Si -0.89 1.65 -0.64", "O 0.47 1.45 -1.52", "O -1.15 2.25 0.90", "O -2.32 1.10 -1.35", "Zn -1.05 -1.56 1.44", "Zn 0.60 1.08 1.70", "O -1.04 3.52 -1.36", "O 2.35 -1.83 -1.53", "O -1.24 -1.92 -1.63", "Zn 2.53 -1.94 1.77"]}, "Bader_charges_and_volumes_in_r²SCAN": "Si +3.26 e and 3.1 Å³; O -1.33 e and 15.2 Å³", "elastic_dipole_eV": {"r²SCAN": [-4.2, -5.5, -8.2, 4.4, -0.9, 1.4], "HSE06": [-2.6, -4.2, -7.4, 4.6, -0.9, 1.0], "PBEsol": [-4.0, -5.3, -8.0, 4.3, -0.8, 1.2]}, "relaxation_volume_Å3": {"r²SCAN": -6.4, "HSE06": -5.3, "PBEsol": -6.4}}, "hop": {"largest_moves_between_its_ends": "O by (-0.8, 0.6, -0.8) Å and Si by (0.2, -1.0, 0.5) Å", "barrier_eV": {"r²SCAN": 2.57, "HSE06": 2.71, "PBEsol": 2.27}, "migration_dipole_eV": {"r²SCAN": [-1.8, -3.1, -3.6, 4.4, -0.9, 1.4], "HSE06": [-1.4, -3.0, -3.8, 4.6, -0.9, 1.0], "PBEsol": [-1.7, -3.1, -3.7, 4.3, -0.8, 1.2]}, "migration_volume_Å3": {"r²SCAN": -3.0, "HSE06": -3.1, "PBEsol": -3.1}, "slopes_of_the_barrier": {"meV_per_%_of_biaxial_strain": {"(0 0 1)": {"r²SCAN": 12, "HSE06": 7, "PBEsol": 11}}, "meV_per_%_of_strain_under_uniaxial_stress": {"[1 0 0]": {"r²SCAN": -6, "HSE06": -9, "PBEsol": -7}, "[1 1 0]": {"r²SCAN": -10, "HSE06": -5, "PBEsol": -7}, "[0 1 0]": {"r²SCAN": 25, "HSE06": 21, "PBEsol": 23}}}, "classical_rates_with_an_assumed_prefactor_of_1e13_per_s": {"at_400_°C": {"log10_of_hops_per_s": {"r²SCAN": -6.3, "HSE06": -7.3, "PBEsol": -4.0}, "factor_at_1_GPa_of_pressure": {"r²SCAN": 1.4, "HSE06": 1.4, "PBEsol": 1.4}, "range_of_the_methods_in_decades": 3.3}}}, "agreement_of_the_methods": "Each of the defect's volumes and slopes has 3 methods. Of the 7 that aren't close to zero, they agree on every sign, and their range is a median 32% of the largest size.", "series_in_r²SCAN": {"hydrostatic_pressure": {"volume_change_%": [-1.5, 0.0, 1.5], "pressure_GPa": [2.33, 0.0, -2.17], "lowest_form": {"change_in_formation_energy_meV": [-59, 0, 37], "mean_distance_from_Si_to_its_4_nearest_O_Å": [1.653, 1.657, 1.661], "mean_distance_from_an_empty_site_of_Zn_to_its_neighbours_Å": [2.159, 2.206, 2.252]}, "saddle": {"change_in_formation_energy_meV": [-104, 0, 77], "mean_distance_from_Si_to_its_3_nearest_O_Å": [1.663, 1.663, 1.663], "mean_distance_from_an_empty_site_of_Zn_to_its_neighbours_less_any_that_has_left_its_site_Å": [2.211, 2.247, 2.282]}, "barrier_eV": [2.528, 2.572, 2.613]}, "biaxial_strain_on_(0 0 1)": {"strain_%": [-2.0, -1.0, 0.0, 1.0, 2.0], "stress_GPa": [-4.6, -2.27, 0.0, 2.19, 4.27], "volume_change_per_unit_strain": 0.98, "lowest_form": {"change_in_formation_energy_meV": [-49, -13, 0, -10, -47], "mean_distance_from_Si_to_its_4_nearest_O_Å": [1.652, 1.655, 1.657, 1.66, 1.662], "mean_distance_from_an_empty_site_of_Zn_to_its_neighbours_Å": [2.132, 2.167, 2.206, 2.248, 2.293]}, "saddle": {"change_in_formation_energy_meV": [-86, -28, 0, -2, -33], "mean_distance_from_Si_to_its_3_nearest_O_Å": [1.664, 1.664, 1.663, 1.663, 1.662], "mean_distance_from_an_empty_site_of_Zn_to_its_neighbours_less_any_that_has_left_its_site_Å": [2.174, 2.21, 2.247, 2.285, 2.323]}, "barrier_eV": [2.535, 2.557, 2.572, 2.581, 2.587]}, "uniaxial_stress_along_[1 0 0]_unless_another_is_named": {"strain_%": [-1.0, 0.0, 1.0], "stress_GPa": [-1.21, 0.0, 1.18], "volume_change_per_unit_strain": 0.26, "lowest_form": {"direction": ["[0 1 0]", null, "[1 0 0]"], "change_in_formation_energy_meV": [-16, 0, -19], "mean_distance_from_Si_to_its_4_nearest_O_Å": [1.656, 1.657, 1.657], "mean_distance_from_an_empty_site_of_Zn_to_its_neighbours_Å": [2.197, 2.206, 2.221]}, "saddle": {"direction": ["[0 1 0]", null, "[1 1 0]"], "change_in_formation_energy_meV": [-29, 0, -11], "mean_distance_from_Si_to_its_3_nearest_O_Å": [1.664, 1.663, 1.661], "mean_distance_from_an_empty_site_of_Zn_to_its_neighbours_less_any_that_has_left_its_site_Å": [2.228, 2.247, 2.247]}, "barrier_eV": [2.56, 2.572, 2.58]}}, "run_times": ["r²SCAN relaxation and search for lower states of the perfect supercell, in the DFT code (140 atoms): 112 s on 8 vCPUs (AMD EPYC).", "r²SCAN relaxation and search for lower states, in the DFT code (139 atoms): 133 s on 8 vCPUs (AMD EPYC).", "r²SCAN relaxations and searches for lower states under strain of the perfect supercell, in the DFT code, 5 runs (140 atoms): 156 to 310 s each on 8 vCPUs (AMD EPYC).", "r²SCAN relaxations and searches for lower states under strain, in the DFT code (139 atoms): 793 s on 8 vCPUs (AMD EPYC).", "r²SCAN saddle search and search for lower states, in the DFT code (139 atoms): 589 s on 8 vCPUs (AMD EPYC).", "r²SCAN saddle searches and searches for lower states under strain, in the DFT code (139 atoms): 1,012 s on 8 vCPUs (AMD EPYC).", "HSE06 relaxation and search for lower states of the perfect supercell, in the DFT code (140 atoms): 24 s on one H200.", "HSE06 relaxation and search for lower states, in the DFT code (139 atoms): 25 s on one H200.", "HSE06 saddle search and search for lower states, in the DFT code (139 atoms): 27 s on one H200.", "PBEsol relaxation and search for lower states of the perfect supercell, in the DFT code (140 atoms): 54 s on 8 vCPUs (AMD EPYC).", "PBEsol relaxation and search for lower states, in the DFT code (139 atoms): 75 s on 8 vCPUs (AMD EPYC).", "PBEsol saddle search and search for lower states, in the DFT code (139 atoms): 106 s on 8 vCPUs (AMD EPYC)."]}